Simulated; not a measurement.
{"formula": "Nb2PdSn", "space_group": "P2_1/m", "property": "optical response and colour of a metal", "method": {"name": "r²SCAN", "program": "dft", "known_error": "In our tests on 21 metals, its reflectance near 633 nm missed the measured one by 4 percentage points in the median, but by 19 to 28 in copper, TiN and AuAl₂, and in an earlier test by 38 in VN."}, "notes": ["The spectrum is that of independent particles, without local fields or spin–orbit coupling. The free electrons' damping isn't calculated, but taken as 0.1 eV. The transitions between bands are smeared by 0.1 eV, and their lifetimes, which would smooth peaks and dips, are left out.", "A reflectance is a flat surface's at normal incidence, and the colour is that of its mirror reflection in daylight. They and ε are means over polarisations. The film is free-standing and has that mean ε, and the sunlight is AM1.5G. The sphere is far smaller than the wavelength, and a value for a range is a mean over photon energy.", "The lowest plasmon is taken as the first energy at which ε₁ rises through zero with an ε₂ under 2, or under 5 if that zero is sharp. The strongest peak of energy loss can lie far higher. Over 8 eV ε₁ often grazes zero, so the plasmon can be many eV wide, and another zero could have counted. Its energy hasn't been tested against measurement."], "values": {"unscreened_plasma_energy_of_free_electrons_eV": 4.21, "least_unscreened_plasma_energy_over_polarisations_eV": 2.5, "polarisation_of_plasmon_and_onset": "in the direction in which the crystal conducts best", "lowest_plasmon_eV": 15.8, "interband_onset_eV": null, "reflectance_percent": {"450 nm": 54, "550 nm": 58, "633 nm": 61, "650 nm": 61}, "permittivity_at_633_nm": {"ε1": -3.3, "ε2": 27}, "interband_ε2": {"0.5 eV": 80, "0.75 eV": 64, "1 eV": 51, "1.25 eV": 37, "1.5 eV": 32, "2 eV": 26, "3 eV": 18, "5 eV": 12}, "plasmonic_quality_−ε1/ε2_at_633_nm": 0.12, "colour_CIELAB": {"L*": 81, "a*": 1, "b*": 3, "C*": 3}, "sunlight_absorbed_by_an_opaque_piece_percent": 37, "daylight_through_a_10_nm_film_percent": 19, "width_of_hyperbolic_range_eV": 0.0, "absorption_of_a_small_sphere_in_water_um2_per_um3": {"400 to 700 nm": 13, "700 to 1350 nm": 3.6}, "mean_interband_ε2_from_800_to_2500_nm": 51}, "structure": {"cell": {"a": 4.462, "b": 3.46, "c": 9.507, "beta": 96.56}, "sites": [["Nb", "2e", 0.0288, 0.25, 0.1186], ["Nb", "2e", 0.4699, 0.25, 0.8759], ["Pd", "2e", 0.5964, 0.25, 0.364], ["Sn", "2e", 0.9007, 0.25, 0.6323]], "relaxed_in": "r²SCAN", "starting_structure": "a calculated one from the Alexandria database"}, "ground_state": {"method": "r²SCAN", "program": "dft", "energy_above_hull_meV_per_atom": 41, "magnetic_order": "none"}, "notes_on_the_results": {"notes": ["The free electrons' plasma energy is 4.21 eV (5.1 along b, 4.6 at 8° from a and 2.5 nearly perpendicular to the ab plane). The plasmon is given for light polarised in the direction in which the crystal conducts best. That polarisation's ε₁ first rises through zero at 3.57 eV, but with an ε₂ of 13 that is too damped to count as a plasmon. The lowest zero that is sharp, or has little loss, is the plasmon at 15.80 eV.", "For light polarised in the direction in which the crystal conducts best, the ε₂ of the transitions between bands is already over 1 at 0.3 eV, the lowest energy that is looked at, so no onset is given. A clear window, in which it stays under 1 just above the plasmon, is looked for only where the plasmon lies under 5 eV.", "At 633 nm, by axis, ε is −6.6 + 24i along b, −4.1 + 24i at 21° from a and 0.77 + 32i at 27° from c. Depending on the polarisation, the reflectance runs from 59 to 62%, a contrast of 3 points.", "The absorption of a small sphere of it in water has no strong, clear peak between 0.5 and 5 eV, but rises to 43 μm² per μm³ by 5 eV. The sphere's plasmon needs ε₁ near −3.5 and a small ε₂.", "From 0.32 eV to 1.99 eV, ε₁ is negative for one polarisation and positive for another, and that is the widest of several such stretches. But to count as hyperbolic it has to be larger in size than ε₂ in both, and no such range is 0.05 eV wide. Within that stretch it comes nearest at 1.41 eV, where ε is −14 + 32i along b and 14 + 32i nearly perpendicular to the ab plane.", "The remaining notes are on the crystal's structure and ground state.", "Another structure of this formula, one from Alexandria in space group Immm, lies 26 meV per atom below the crystal."]}, "run_times": {"this_property": ["r²SCAN single point with independent-particle optics (8 atoms, 432 k-points, 216-point k-mesh for the optics, 134 bands, k·p interpolation between the k-points): 2.1 min on 4 vCPUs (AMD EPYC)."]}}